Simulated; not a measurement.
{"formula": "LaCuW2O8", "space_group": "P-1", "property": "Seebeck coefficient against doping and temperature", "of": {"carriers": "electrons"}, "method": {"name": "Boltzmann equation at a constant relaxation time, on HSE06's bands with spin–orbit coupling, as our own script fitted them to its levels and r²SCAN's", "program": "The DFT code and BoltzTraP2 26.3.1", "known_error": "In our only tests with gaps over 1 eV in r²SCAN, on three oxides and TiCoSb, whose gaps reach 2.2 eV, it fell short of all 14 measured coefficients, typically by a third."}, "notes": ["BoltzTraP2 interpolated the bands from 297 k-points that symmetry leaves distinct, and misses further points near the edges by about 1 meV.", "Each mass is that of one parabolic band with as many electrons and the same conductivity or Seebeck coefficient.", "The values without an axis are for grains of all orientations side by side. In so low a symmetry the axes are the conductivity's principal ones, which are found anew at each doping and temperature.", "While one sign of carrier conducts, the coefficient depends on how the relaxation time changes with energy, and not on its length. The second set of values has scattering in proportion to the density of states, which in doped crystals missed measurements by more, nearly always falling short, and sometimes had the wrong sign.", "The highest power factor is sought among the dopings of 10¹⁷ to 10²¹ per cm³ that give the coefficient the carriers' own sign, and leave the Fermi level within 0.5 eV of the gap.", "Doping only moves the Fermi level in the static crystal's bands, which is crude at 10²¹ per cm³. Phonon drag and polarons are left out, and whether the crystal can be so doped or so heated isn't calculated.", "The remaining notes are on the crystal's structure and ground state.", "A crystal with this formula and space group has been made, but this one began from another, predicted structure, and needn't have the same arrangement of atoms.", "r²SCAN binds monovalent Cu in oxides too weakly against divalent Cu and the metal, by about 0.1 eV for each Cu atom in our test against measurement. So it makes Cu₂O unstable against CuO and Cu, though the real one is stable.", "r²SCAN puts Cu's and Ag's filled d levels too high, so such a compound's gap is typically 0.8 to 1.5 eV too narrow, and can close."], "structure": {"cell": {"a": 4.969, "b": 6.058, "c": 6.368, "alpha": 109.22, "beta": 92.69, "gamma": 110}, "sites": [["La", "1a", 0, 0, 0], ["Cu", "1f", 0.5, 0, 0.5], ["W", "2i", 0.2441, 0.477, 0.6627], ["O", "2i", 0.022, 0.6854, 0.6568], ["O", "2i", 0.0174, 0.2599, 0.7705], ["O", "2i", 0.4694, 0.299, 0.5217], ["O", "2i", 0.4863, 0.7207, 0.9109]], "relaxed_in": "r²SCAN", "starting_structure": "a calculated one from the Alexandria database"}, "values": {"net_doping_per_cm3": [1e+18, 1e+19, 1e+20, 1e+21], "seebeck_coefficient_microvolt_per_K": {"300 K": [-621, -423, -229, -70], "600 K": [-699, -500, -303, -119], "900 K": [-739, -541, -343, -150]}, "seebeck_coefficient_with_scattering_by_density_of_states_microvolt_per_K": {"300 K": [-577, -379, -191, -41], "600 K": [-656, -457, -261, -76], "900 K": [-696, -498, -300, -106]}, "seebeck_coefficient_by_axis_microvolt_per_K": {"best conducting": {"300 K": [-619, -421, -226, -65], "600 K": [-694, -495, -298, -114], "900 K": [-734, -535, -337, -145]}, "second": {"300 K": [-622, -424, -230, -69], "600 K": [-698, -500, -302, -116], "900 K": [-736, -537, -339, -144]}, "third": {"300 K": [-625, -427, -236, -85], "600 K": [-717, -519, -322, -139], "900 K": [-763, -565, -367, -176]}}, "conductivity_over_relaxation_time_1e18_per_ohm_m_s": {"300 K": [0.016, 0.16, 1.6, 14], "600 K": [0.014, 0.14, 1.4, 12], "900 K": [0.012, 0.12, 1.1, 9.9]}, "conductivity_over_relaxation_time_by_axis_1e18_per_ohm_m_s": {"best conducting": {"300 K": [0.025, 0.25, 2.4, 20], "600 K": [0.021, 0.21, 2.1, 17], "900 K": [0.017, 0.17, 1.6, 14]}, "second": {"300 K": [0.017, 0.17, 1.7, 15], "600 K": [0.015, 0.15, 1.5, 13], "900 K": [0.012, 0.12, 1.2, 10]}, "third": {"300 K": [0.0065, 0.065, 0.64, 6.5], "600 K": [0.0063, 0.063, 0.62, 6.0], "900 K": [0.0057, 0.057, 0.56, 5.3]}}, "fermi_level_above_the_conduction_band_bottom_eV": {"300 K": [-0.12, -0.06, 0.0, 0.12], "600 K": [-0.3, -0.18, -0.06, 0.1], "900 K": [-0.51, -0.33, -0.15, 0.06]}, "conductivity_mass_in_electron_masses": {"300 K": [1.7, 1.7, 1.8, 2.0], "600 K": [2.0, 2.0, 2.0, 2.3], "900 K": [2.4, 2.4, 2.5, 2.8]}, "seebeck_mass_in_electron_masses": {"300 K": [2.7, 2.7, 2.6, 2.4], "600 K": [2.5, 2.4, 2.4, 2.2], "900 K": [2.2, 2.2, 2.2, 2.0]}, "highest_power_factor_over_relaxation_time_1e10_W_per_m_K2_s": {"300 K": 9.6, "600 K": 19, "900 K": 23}, "doping_at_that_power_factor_per_cm3": {"300 K": 3e+20, "600 K": 5e+20, "900 K": 7e+20}, "seebeck_coefficient_at_that_power_factor_microvolt_per_K": {"300 K": -154, "600 K": -171, "900 K": -184}, "gap_of_these_bands_eV": 2.63}, "ground_state": {"method": "r²SCAN", "program": "dft", "energy_above_hull_meV_per_atom": 26, "magnetic_order": "none"}, "notes_on_the_results": {"notes": ["The bands are r²SCAN's, corrected by a fit to HSE06's own levels at 49 k-points. Near the edges the fit misses a point that is left out of it by about 5 meV, on average.", "The bands have a gap of 2.63 eV, against a gap of 1.55 eV in r²SCAN with spin–orbit coupling. HSE06 places f bands only roughly, so these results would be unreliable if the narrow f bands of La lay near a band edge, which this calculation doesn't tell.", "Within 0.3 eV of their bottom, the conduction bands have minima at a point near k = (0.18, −0.51, 0.55) (2 valleys). Here k is in the reciprocal axes of the conventional cell. Valleys with a barrier of under 15 meV between them count as one.", "The remaining notes are on the crystal's structure and ground state.", "Another structure of this formula, a measured one (COD 2002489) in space group P-1 too but with its atoms arranged differently, lies 13 meV per atom below the crystal."]}, "run_times": {"this_property": ["r²SCAN+SOC single point with band energies, 5 runs (12 atoms, 64 k-points): from 17 s (bands at 19 k-points) to 33 s (bands at 122 k-points) on 16 vCPUs (Intel Xeon), summing to 1.9 min.", "Gaussian-process model of a hybrid's correction to the bands, 3 runs: 2 s each on 4 vCPUs (Intel Xeon), summing to 6 s.", "HSE06+SOC single point with band energies, 2 runs (12 atoms, 36 k-points, light settings): 58 s (bands at 18 k-points) and 2.3 min (bands at 12 k-points) on 16 vCPUs (Intel Xeon).", "BoltzTraP2, band interpolation and Boltzmann transport (12 atoms, 8 bands, 297 irreducible k-points): 5 s on 4 vCPUs (Intel Xeon).", "BoltzTraP2, band interpolation and search for valleys (12 atoms, 8 bands, 297 irreducible k-points): 2 s on 4 vCPUs (Intel Xeon).", "Together these used 85 vCPU-minutes."]}}